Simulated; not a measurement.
{"formula": "CrNiRuRh", "space_group": "Pmmm", "property": "orbital make-up of the electronic states", "method": {"name": "r²SCAN, with Löwdin's projections of the states", "program": "our DFT code", "known_error": "In our tests on 61 crystals, our DFT code and VASP agreed within 0.05 eV on a centre and 1 point on a share nine times in ten, but another choice of orbitals often changes a share by 10 to 60% of itself, and typically moves a centre by 0.1 eV, or by 0.3 for an early metal's d and 0.7 for a metal's p."}, "notes": ["Our DFT code projects the states on free atoms' orbitals, made orthogonal by Löwdin's method, and our own script averages over energy, so counts and shares are approximate.", "A shell's centre is the mean energy of the middle 80% of its filled states, over all its element's atoms, and its marks are the means around their 10% and 90% points. Its count includes its share of the bonds, so a formally empty shell has one too.", "Energies are from the Fermi level, and states are counted down to −12 eV, or −17 for Cr 3d. A shell may have gaps between its marks, so its centre is a mean and needn't be a level. Weight in a distant band can pull a mark far out, and the centre too.", "Densities of states are of both spins, and are converged to about 5%, except beside narrow peaks and in dips. Those at the Fermi level are averaged over about 0.1 eV, so beside a steep edge they take in its tail.", "The rest of the states lies in shells that aren't named, such as most elements' outer s, or in no orbital, as between the atoms. Most metals' empty p shells aren't projected on, so their neighbours' counts and shares take in part of that weight.", "The remaining notes are on the crystal's structure and ground state.", "r²SCAN puts the magnetic metals Cr, Fe and Co too low in energy beside many of their compounds, so one that has been made can seem unstable, most of all where that element is among its competing phases.", "r²SCAN can give a metal moments that are too large, or that the real one lacks, and can choose the wrong order."], "caution": "The crystal's structure or ground state is in some doubt; see the notes after the results.", "structure": {"cell": {"a": 3.653, "b": 3.735, "c": 3.78}, "sites": [["Cr", "1a", 0, 0, 0], ["Ni", "1g", 0, 0.5, 0.5], ["Ru", "1f", 0.5, 0.5, 0], ["Rh", "1d", 0.5, 0, 0.5]], "relaxed_in": "r²SCAN", "starting_structure": "a calculated one from the Alexandria database"}, "values": {"filled_shells": {"Cr 3d": {"electrons_per_atom": 4.9, "centre_eV": -2.52, "lower_mark_eV": -4.8, "upper_mark_eV": -0.7}, "Ni 3d": {"electrons_per_atom": 8.7, "centre_eV": -2.34, "lower_mark_eV": -4.3, "upper_mark_eV": -0.9}, "Ru 4d": {"electrons_per_atom": 7.2, "centre_eV": -3.19, "lower_mark_eV": -5.3, "upper_mark_eV": -0.9}, "Rh 4d": {"electrons_per_atom": 8.3, "centre_eV": -3.17, "lower_mark_eV": -5.2, "upper_mark_eV": -0.9}}, "states_at_the_fermi_level_per_eV_per_atom": 0.84, "mean_states_per_eV_per_atom_in_ranges_from_the_fermi_level": {"−1.5 to 0 eV": 1.17, "−0.3 to 0 eV": 0.85, "0 to 0.3 eV": 0.92, "0 to 1.5 eV": 0.91}, "shares_at_the_fermi_level_percent": {"Ru 4d": 32, "Cr 3d": 23, "Ni 3d": 19, "Rh 4d": 17, "the rest": 9}, "states_at_the_fermi_level_per_eV_per_atom_of_its_element": {"Cr 3d": 0.77, "Ni 3d": 0.63, "Ru 4d": 1.08, "Rh 4d": 0.57}}, "ground_state": {"method": "r²SCAN", "program": "our DFT code", "energy_above_hull_meV_per_atom": 83, "magnetic_order": "ferrimagnetic"}, "notes_on_the_results": {"notes": ["Within 1.5 eV of the Fermi level the density of states, per eV and atom and averaged over about 0.1 eV, is highest (1.69) at the lower end of that range. Within 1.5 eV of the Fermi level it is lowest (0.77) at +0.75 eV.", "The remaining notes are on the crystal's structure and ground state.", "The ground state leaves out spin–orbit coupling, which is strong on Ru, and can change or remove the moments, and with them the order and any gap."]}, "run_times": {"this_property": ["Our DFT code, r²SCAN single point with density of states (4 atoms, 900 k-points, 5,508-point k-mesh for the density of states, spin-polarised): 46 s on 16 vCPUs (Intel Xeon)."]}}